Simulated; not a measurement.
{"series": "on Ge(100)-(2×1), with one H on each dimer atom: TiL₄ binds at Ge–H and loses L as HL", "what_changes": "the ligand L", "about": "These values are gathered from the members' own records, and the series may have further members that aren't given here. A pair of members is compared in the methods that have both. The methods disagree on it if two put it in opposite orders, each by more than any stated margin, and it's otherwise too close to tell if one is within that margin. Signs are counted likewise. A percentage is null where the mean size is within the margin. Agreement between methods doesn't show that they're right.", "quantities": [{"quantity": "the barrier from the lowest earlier minimum on the surface to the saddle, in eV"}, {"quantity": "the largest rise on the whole way from the reactants to the products, any desorption included, in eV"}, {"quantity": "the saddle's energy from the gas, in eV"}, {"quantity": "the adsorption energy, in eV", "methods_and_checks": [{"for": ["Cl", "OiPr"], "about": "Plane-wave PAW DFT on slabs in the DFT code, with no zero-point terms. A learned potential proposed the structures, r²SCAN+rVV10 converged them, and any other method is a single point on those. This sort of step hasn't been checked against measurements. Where 17 of our saddles' energies from the gas were set against experiments, mostly for small molecules on silicon and metals, r²SCAN+rVV10 was off by 0.38 eV on average (70% of their mean size), and too low in 16. On the same structures the error was 0.30 eV (55%) in rev-vdW-DF2, 0.28 eV (51%) in RPBE. RPBE has no dispersion term, so can put a state that dispersion binds, as it does a large adsorbed molecule, far too high. The methods' agreement is therefore also counted without it. A value “on a cluster” is a hybrid's on the slab, corrected to the named method on a cluster that is cut from it, and so isn't independent of that hybrid's."}, {"for": ["NMe₂"], "about": "Plane-wave PAW DFT on slabs in the DFT code, with no zero-point terms. A learned potential proposed the structures, r²SCAN+rVV10 converged them, and any other method is a single point on those. This sort of step hasn't been checked against measurements. Where 17 of our saddles' energies from the gas were set against experiments, mostly for small molecules on silicon and metals, r²SCAN+rVV10 was off by 0.38 eV on average (70% of their mean size), and too low in 16. On the same structures the error was 0.30 eV (55%) in rev-vdW-DF2, 0.28 eV (51%) in RPBE. RPBE has no dispersion term, so can put a state that dispersion binds, as it does a large adsorbed molecule, far too high. The methods' agreement is therefore also counted without it."}], "members": [{"member": "Cl", "r²SCAN+rVV10": -0.43, "HSE06-D3(BJ)": -0.64, "rev-vdW-DF2": -0.35, "RPBE": 0.5, "ωB97M-V on a cluster": -0.6}, {"member": "NMe₂", "note": "Its own record lists a doubt.", "r²SCAN+rVV10": -0.66, "HSE06-D3(BJ)": -0.8, "rev-vdW-DF2": -0.57, "RPBE": 0.55, "ωB97M-V": -0.76}, {"member": "OiPr", "note": "Its own record lists a doubt.", "r²SCAN+rVV10": -0.78, "HSE06-D3(BJ)": -1.0, "rev-vdW-DF2": -0.74, "RPBE": 0.5, "ωB97M-V on a cluster": -0.96}], "agreement": {"margin": 0.03, "all methods but RPBE and ωB97M-V on a cluster": {"on_each_member's_sign": {"agree": 3, "disagree": 0}, "on_each_pair's_order": {"agree": 3, "disagree": 0}}, "all methods": {"on_each_member's_sign": {"agree": 0, "disagree": 3}, "on_each_pair's_order": {"agree": 1, "disagree": 1, "too_close_to_tell": 1}}, "HSE06-D3(BJ) against r²SCAN+rVV10": {"on_each_member's_sign": {"agree": 3, "disagree": 0}, "on_each_pair's_order": {"agree": 3, "disagree": 0}, "mean_difference": -0.19, "mean_absolute_difference_as_percent_of_the_mean_size": 30.5, "mean_absolute_difference_in_changes_between_members_as_percent_of_their_mean_size": 22.9}, "rev-vdW-DF2 against r²SCAN+rVV10": {"on_each_member's_sign": {"agree": 3, "disagree": 0}, "on_each_pair's_order": {"agree": 3, "disagree": 0}, "mean_difference": 0.07, "mean_absolute_difference_as_percent_of_the_mean_size": 11.2, "mean_absolute_difference_in_changes_between_members_as_percent_of_their_mean_size": 14.3}, "RPBE against r²SCAN+rVV10": {"on_each_member's_sign": {"agree": 0, "disagree": 3}, "on_each_pair's_order": {"agree": 1, "disagree": 1, "too_close_to_tell": 1}, "mean_difference": 1.14, "mean_absolute_difference_as_percent_of_the_mean_size": 182.9, "mean_absolute_difference_in_changes_between_members_as_percent_of_their_mean_size": 100.0}, "ωB97M-V on a cluster against r²SCAN+rVV10": {"on_each_member's_sign": {"agree": 2, "disagree": 0}, "on_each_pair's_order": {"agree": 1, "disagree": 0}, "mean_difference": -0.175, "mean_absolute_difference_as_percent_of_the_mean_size": 28.9, "mean_absolute_difference_in_changes_between_members_as_percent_of_their_mean_size": 2.9}}}, {"quantity": "the reaction energy, in eV", "methods_and_checks": [{"for": ["Cl", "OiPr"], "about": "Plane-wave PAW DFT on slabs in the DFT code, with no zero-point terms. A learned potential proposed the structures, r²SCAN+rVV10 converged them, and any other method is a single point on those. This sort of step hasn't been checked against measurements. Where 17 of our saddles' energies from the gas were set against experiments, mostly for small molecules on silicon and metals, r²SCAN+rVV10 was off by 0.38 eV on average (70% of their mean size), and too low in 16. On the same structures the error was 0.30 eV (55%) in rev-vdW-DF2, 0.28 eV (51%) in RPBE. RPBE has no dispersion term, so can put a state that dispersion binds, as it does a large adsorbed molecule, far too high. The methods' agreement is therefore also counted without it. A value “on a cluster” is a hybrid's on the slab, corrected to the named method on a cluster that is cut from it, and so isn't independent of that hybrid's."}, {"for": ["NMe₂"], "about": "Plane-wave PAW DFT on slabs in the DFT code, with no zero-point terms. A learned potential proposed the structures, r²SCAN+rVV10 converged them, and any other method is a single point on those. This sort of step hasn't been checked against measurements. Where 17 of our saddles' energies from the gas were set against experiments, mostly for small molecules on silicon and metals, r²SCAN+rVV10 was off by 0.38 eV on average (70% of their mean size), and too low in 16. On the same structures the error was 0.30 eV (55%) in rev-vdW-DF2, 0.28 eV (51%) in RPBE. RPBE has no dispersion term, so can put a state that dispersion binds, as it does a large adsorbed molecule, far too high. The methods' agreement is therefore also counted without it."}], "members": [{"member": "Cl", "r²SCAN+rVV10": 0.81, "HSE06-D3(BJ)": 0.49, "rev-vdW-DF2": 0.77, "RPBE": 1.22, "ωB97M-V on a cluster": 0.56}, {"member": "NMe₂", "note": "Its own record lists a doubt.", "r²SCAN+rVV10": -0.47, "HSE06-D3(BJ)": -0.73, "rev-vdW-DF2": -0.44, "RPBE": 0.35, "ωB97M-V": -0.54}, {"member": "OiPr", "note": "Its own record lists a doubt.", "r²SCAN+rVV10": 0.17, "HSE06-D3(BJ)": -0.19, "rev-vdW-DF2": 0.09, "RPBE": 0.69, "ωB97M-V on a cluster": -0.03}], "agreement": {"margin": 0.03, "all methods but RPBE and ωB97M-V on a cluster": {"on_each_member's_sign": {"agree": 2, "disagree": 1}, "on_each_pair's_order": {"agree": 3, "disagree": 0}}, "all methods": {"on_each_member's_sign": {"agree": 1, "disagree": 2}, "on_each_pair's_order": {"agree": 3, "disagree": 0}}, "HSE06-D3(BJ) against r²SCAN+rVV10": {"on_each_member's_sign": {"agree": 2, "disagree": 1}, "on_each_pair's_order": {"agree": 3, "disagree": 0}, "mean_difference": -0.313, "mean_absolute_difference_as_percent_of_the_mean_size": 64.8, "mean_absolute_difference_in_changes_between_members_as_percent_of_their_mean_size": 7.8}, "rev-vdW-DF2 against r²SCAN+rVV10": {"on_each_member's_sign": {"agree": 3, "disagree": 0}, "on_each_pair's_order": {"agree": 3, "disagree": 0}, "mean_difference": -0.03, "mean_absolute_difference_as_percent_of_the_mean_size": 10.3, "mean_absolute_difference_in_changes_between_members_as_percent_of_their_mean_size": 8.6}, "RPBE against r²SCAN+rVV10": {"on_each_member's_sign": {"agree": 2, "disagree": 1}, "on_each_pair's_order": {"agree": 3, "disagree": 0}, "mean_difference": 0.583, "mean_absolute_difference_as_percent_of_the_mean_size": 120.7, "mean_absolute_difference_in_changes_between_members_as_percent_of_their_mean_size": 32.0}, "ωB97M-V on a cluster against r²SCAN+rVV10": {"on_each_member's_sign": {"agree": 1, "disagree": 0, "too_close_to_tell": 1}, "on_each_pair's_order": {"agree": 1, "disagree": 0}, "mean_difference": -0.225, "mean_absolute_difference_as_percent_of_the_mean_size": 45.9, "mean_absolute_difference_in_changes_between_members_as_percent_of_their_mean_size": 7.8}}}]}